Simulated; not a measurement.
{"formula": "Cu3O2(AsF6)", "space_group": "C2/m", "property": "lattice thermal conductivity", "of": {"temperature_K": 600}, "method": {"name": "the phonons' Boltzmann equation by relaxation times, with three-phonon and isotope scattering but none by electrons or spins, and wave-like tunnelling between branches, on forces from r²SCAN+rVV10", "program": "The DFT code and phono3py 4.13, with our own scripts for the force constants", "known_error": "In our tests near 300 K, some in PBEsol, crystals that were too anharmonic for this method or had imaginary modes came out at 0.3 to 4 times the measured value."}, "notes": ["The crystal is taken as perfectly ordered, and any mixing of its elements on one kind of site, as in a solid solution, would usually lower the conductivity, and greatly if their masses differ widely.", "The forces are those of the ferromagnetic state that was calculated, at 0 K. Heat that the spins carry is left out, and so is their scattering of phonons. That scattering would lower the lattice's part, above all where the spins are disordered. In r²SCAN+rVV10 the crystal has no gap, or one of under 0.1 eV. Heat that electrons carry, which is most of a good metal's, is left out, and so is their scattering of phonons. In our test, InAs, InSb and black phosphorus, whose calculated gaps are under 0.1 eV, came within 13% of their measured conductivities. Cu, TiC and θ-TaN came within 15% of the lattice's part in published calculations that have that scattering, but W was 4 times as high. Al was about 2 to 3.5 times as high as published even without it. TiN, HfN, TaC and NbC, which were checked for their high values, were 4 to 9 times as high as published lattice parts.", "An element's sites are numbered in the order in which the structure lists them.", "The supercells' electrons are smeared by 0.2 eV, which weakens any anomaly that comes from the Fermi surface.", "Wavevectors q are in the reciprocal axes of the conventional cell.", "The remaining notes are on the crystal's structure and ground state.", "r²SCAN binds monovalent Cu in oxides too weakly against divalent Cu and the metal, by about 0.1 eV for each Cu atom in our test against measurement. So it makes Cu₂O unstable against CuO and Cu, though the real one is stable.", "Without a U, r²SCAN+rVV10 can turn an insulating oxide or halide with moments into a metal.", "r²SCAN+rVV10 can give a metal moments that are too large, or that the real one lacks, and can choose the wrong order."], "caution": "Some of these results are doubtful; see the notes after them.", "values": {"conductivity_W_per_m_K": null}, "structure": {"cell": {"a": 10.561, "b": 6.107, "c": 5.088, "beta": 91.48}, "sites": [["Cu", "2a", 0, 0, 0], ["Cu", "4e", 0.25, 0.25, 0], ["As", "2d", 0, 0.5, 0.5], ["O", "4i", 0.1642, 0, 0.9465], ["F", "4i", 0.4138, 0, 0.1999], ["F", "8j", 0.1001, 0.2985, 0.3813]], "relaxed_in": "r²SCAN+rVV10", "starting_structure": "a calculated one from the Alexandria database"}, "ground_state": {"method": "r²SCAN+rVV10", "program": "dft", "energy_above_hull_meV_per_atom": 166, "magnetic_order": "ferromagnetic", "kind_of_order_is_decided_in_this_method": false}, "notes_on_the_results": {"notes": ["The conductivity isn't settled, since the fitted force constants give imaginary phonons, among them one of 18i cm⁻¹ at q = (0, 1/3, 0) (in the Brillouin zone of C2/m), with 65% of its kinetic energy on F (45% on F2 and 20% on F1), 16% on As and 16% on Cu (11% on Cu2), so the crystal may be unstable at 0 K in this method, though the error from the fit or the k-points can be as large in a soft mode.", "With the imaginary modes simply left out, phono3py gives 2.8 W/(m K) at 600 K, as a mean over directions, with principal values from 1.8 to 3.4. That is by relaxation times and tunnelling, and without four-phonon scattering. It may be far off, and counts as no value. In our test in DFT, five real crystals with modes of up to 110i cm⁻¹ came out at 0.3 to 1.9 times their measured conductivities.", "Its harmonic spectrum, by frozen waves, leaves it unsettled whether any mode is imaginary. The lowest came out at 36i cm⁻¹ at Γ.", "The remaining notes are on the crystal's structure and ground state.", "The magnetic order is undecided, since the lowest states are too close to rank with confidence."]}, "run_times": {"this_property": ["Drawing of randomly displaced supercells: 2 s on 4 vCPUs (Intel Xeon).", "r²SCAN+rVV10 single point, 122 runs (spin-polarised): from 31 s (36 atoms, 32 k-points) to 3.5 min (60 atoms, 36 k-points) on 16 vCPUs, summing to 2.4 h.", "phono3py, harmonic phonons, after a fit of force constants to given forces (12 atoms, 810 q-points): 84 s on 16 vCPUs (Intel Xeon).", "phono3py, phonon Boltzmann transport by relaxation times with three-phonon scattering, after a fit of force constants to given forces (12 atoms, 810 q-points): 5.3 min on 16 vCPUs (Intel Xeon).", "Together these used 40 vCPU-hours."]}}